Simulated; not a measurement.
{"formula": "FeCo4", "space_group": "I4/mmm", "property": "electric field gradients and quadrupole couplings", "method": {"name": "r²SCAN", "program": "dft", "known_error": "In our tests on 74 crystals, none a known magnet or with a U, 83 quadrupole couplings lay typically 10% from the measured ones, but small ones can be far off, and in four salts with nearly degenerate d orbitals Fe's Mössbauer splittings were mostly 1.6 to 3 times too large."}, "notes": ["The gradients are for atoms at rest. Vzz is the tensor's principal value of largest size. A coupling is the size of eQVzz/h, for the isotope's tabulated quadrupole moment Q (Stone, IAEA, INDC(NDS)-0833, 2021). A site's number counts its element's sites in the structure's order.", "The gradients are those of the magnetic state, whose order, uneven filling of the orbitals or slight distortion can give a site a gradient or an asymmetry that the structure's symmetry forbids. Where it makes a site's atoms differ, the largest is given. An NQR line leaves out the hyperfine field of that order, which would split it.", "The remaining notes are on the crystal's structure and ground state.", "r²SCAN puts the magnetic metals Cr, Fe and Co too low in energy beside many of their compounds, so one that has been made can seem unstable, most of all where that element is among its competing phases.", "r²SCAN can give a metal moments that are too large, or that the real one lacks, and can choose the wrong order."], "caution": "Some of these results are doubtful; see the notes after them.", "structure": {"cell": {"a": 2.811, "c": 14.125}, "sites": [["Fe", "2a", 0, 0, 0], ["Co", "4e", 0, 0, 0.202], ["Co", "4e", 0, 0, 0.3995]], "relaxed_in": "r²SCAN", "starting_structure": "a calculated one from the Alexandria database"}, "values": {"sites": {"Fe": {"Vzz_1e21_V_per_m2": 0.41, "asymmetry": 0.0}, "Co1": {"Vzz_1e21_V_per_m2": -0.71, "asymmetry": 0.0, "Vzz_axis": "along c", "isotope": "59Co", "quadrupole_coupling_size_MHz": 7.19, "highest_NQR_line_MHz": 1.54}, "Co2": {"Vzz_1e21_V_per_m2": 0.39, "asymmetry": 0.0, "Vzz_axis": "along c", "isotope": "59Co", "quadrupole_coupling_size_MHz": 3.94, "highest_NQR_line_MHz": 0.845}}}, "ground_state": {"method": "r²SCAN", "program": "dft", "energy_above_hull_meV_per_atom": 4, "magnetic_order": "ferromagnetic"}, "notes_on_the_results": {"notes": ["By Löwdin's projections, Co1's d orbitals hold 7.71 electrons, and dxy + dx²−y² − (dxz + dyz)/2 − dz² is −0.03, with z along the axis of Vzz; Co2's d orbitals hold 7.76 electrons, and dxy + dx²−y² − (dxz + dyz)/2 − dz² is +0.02, with z along the axis of Vzz. These counts move charge from anions to cations, so they compare only between sites with like neighbours, and to about 0.03 electron. A positive imbalance makes Vzz more positive, but uneven p orbitals, which aren't counted, often outweigh it.", "At Fe, a coarser mesh of k-points may change the gradient by up to a quarter, or by 0.04 × 10²¹ V/m² where it is small."]}, "run_times": {"this_property": ["r²SCAN single point with electric field gradients (5 atoms, 7,776 k-points, spin-polarised): 53 s on 16 vCPUs (Intel Xeon).", "r²SCAN single point with electric field gradients (5 atoms, 3,456 k-points, spin-polarised): 99 s on 4 vCPUs (AMD EPYC).", "r²SCAN single point (5 atoms, 1,600 k-points, spin-polarised): 63 s on 4 vCPUs (AMD EPYC).", "Together these used 25 vCPU-minutes."]}}